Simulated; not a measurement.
{"film": "amorphous In–Ga–Zn oxide (In:Ga:Zn = 3:2:1)", "defect": "one added H", "series": "Added H atoms in amorphous In–Ga–Zn oxide (In:Ga:Zn = 3:2:1), from site to site", "method": "Plane-wave PAW DFT in our DFT code, at the one k-point (¼, ¼, ¼) and at the film's own fixed lattice. r²SCAN found the structures, with the middle of a smooth cutoff at 330 eV in the searches and then at 540 eV. HSE06, DD-PBE0 and HISS are single points at those structures, at 510 eV. DD-PBE0 has 1/ε∞ = 0.267 of exact exchange, by the film's calculated ε∞, and HISS is a double range-separated hybrid. An even number of electrons was relaxed without spin, and then tested for a lower magnetic state in r²SCAN, but in the hybrids only at saddles with a narrow gap. \"HSE06, relaxed\" is no single point, but has each structure converged again in HSE06. At each charge DFT relaxed starting structures about the site, and for a full shell that stayed there a learned potential proposed more. The lowest form at the site was taken, which needn't be the lowest in the cell. Where hops were searched, it then settled, step by step, into any lower minimum that it reaches with its electrons kept, either over less than 0.2 eV or, if that minimum is no hop away, by a way no higher than its lowest hop. Values are for the settled form unless they say otherwise. H was searched throughout one sphere, of radius 3.5 Å about an O, so its forms lie at different places. At +1 it's a hydroxyl. At −1 it was searched as H⁻ on metal, and separately as a hydroxyl beside two electrons that metals trap within 4.2 Å of the H, and a level takes the lower of those in each method unless it says otherwise. That second search mostly began by drawing two metals together as the O between them made way. It had no learned potential, hops or settling, so how fast its form arises is unknown, and charge 0 wasn't started from it. A formation energy has the Fermi level at the conduction edge, counts O from ½O₂ and H from ½H₂ at rest, and has Kumagai and Oba's correction for a charge's images. A level (q/q′) is the Fermi level at which those charges tie. Levels are counted from the same method's conduction edge in the perfect cell, with its atoms at rest, so a negative one is in the gap and a positive one in the band. That edge is at Γ, from a 2×2×2 mesh. Electrons that spread over more than a quarter of the atoms are the band's, and give no value. Atoms' shares and charges, lengths and harmonic wavenumbers are r²SCAN's. A free energy adds the ideal gas and three modes for each atom that comes or goes, and no other change in the film's vibrations or edges. To see whether the glass itself had relaxed, each full shell's form was undone, with any missing O put back in the best of up to 25 holes. A form one hop away wasn't, and may include such a gain. It's the end of one of the lowest few hops, and others may end lower. In, Ga and Zn count as bonded to O within 2.65, 2.35 and 2.5 Å, and to H within 2.45, 2.2 and 2.25. A bond to O is broken or made if it passes that by 0.15 Å on both sides. Coordinates are in Å from the O, the vacant site, the H or the middle of two H.", "film's_making": "The film is modelled by 8 cubic, periodic and stoichiometric cells of 174 atoms, with no surface and no hydrogen of their own. A learned potential cooled each from a melt, at 10 K/ps from 1,900 to 700 K, at no pressure. r²SCAN relaxed the cells to zero pressure, though a cube keeps a shear stress of about 1 GPa, and aged them: it put a vacancy (neutral, and +2) or a proton at each O, or a hydride beside each metal atom, relaxed, undid that and relaxed again, and kept any form that was over 0.04 eV lower with no O–O or metal–metal bond. A wider search can still find lower ones. A sputtered or ALD film isn't made so, and its structure may differ.", "known_errors": "At 34 sites r²SCAN's search was repeated with twice the effort and another seed. Of their 60 forms, 49 kept their energy within 0.05 eV. Seven came out lower, by up to 0.4 eV (about 30% of r²SCAN's gap), and four higher, by up to 0.75. Forms in five compositions were relaxed again in cells eight times as large, in r²SCAN at the lower cutoff and with no new search. Some bare vacancies then gave their electrons to the band, and fell by 0.4 to 1.5 eV (30% of r²SCAN's gap or more), so the small cell can hold forms that a film wouldn't. They were all three neutral ones whose filled level lay within 0.3 eV of the conduction edge, three of 13 from there to 0.7, and seven of nine at +1 within 0.6, but none of 13 deeper forms. With electrons kept at the defect, 39 levels moved by 0.05 eV (root mean square; 4% of that gap), and 81 formation energies by 0.06, but 20 others, in which more than five atoms move over 0.5 Å, by 0.18 (15%). At the same structures, 16 r²SCAN levels differed in VASP by 0.04 eV, and 40 formation energies by 0.07 (root mean squares; 3 and 5% of the gap). From each method's conduction edge, 29 levels lay on average 0.57 eV higher in r²SCAN than in the RPA with G₀W₀'s edge, and 0.40 higher in HSE06 (19 and 14% of G₀W₀'s gap). DD-PBE0's and HISS's differed from the RPA's by 2 and 5% of it (root mean squares), though their gaps are 17% wider. Those tests were made before the hydroxyl was searched at −1. With about twice the starts its energy stayed within 0.05 eV at 17 of 24 sites, fell at six, by up to 0.3 eV (about 25% of r²SCAN's gap), and rose at one, by 0.4. A site then also starts from the whole cell's other minima, which lowered about one in eight, by a median of 0.3 eV and up to 1.2. Others may be missed by as much. In cells eight times as large, 20 forms with two electrons trapped beside one H were relaxed again too. Five of the nine whose filled level lay over r²SCAN's conduction edge or within 0.3 eV of it gave them to the band, but none of 11 deeper ones. With their electrons kept, their levels moved by 0.05 eV (root mean square; 3% of r²SCAN's gap). With the hydroxyl, 13 r²SCAN levels differed in VASP by 0.02 eV (2% of the gap), and 11 lay on average 0.57 eV over the RPA's, HSE06's 0.36 over, DD-PBE0's 0.04 under and HISS's 0.06 over (19, 12, 1 and 2% of G₀W₀'s gap). The correction for images puts its whole charge at the H, which by a model of two point charges lowers its level by about 0.02 eV.", "lab_check": "We found no measured thermodynamic level or formation energy of this defect in an amorphous film, so those and their trends with composition are unchecked. r²SCAN and HSE06 make H a shallow donor in crystalline ZnO, In₂O₃ and β-Ga₂O₃, as H or muonium is observed to be, while DD-PBE0 and HISS put its (+1/−1) level 0.3 eV under β-Ga₂O₃'s conduction edge. In dense amorphous InGaZnO₄ each method makes the lowest H⁺ stabler than the lowest H⁻ up to the conduction edge, in all eight cells, and in HSE06 no neutral atom was stable at any of 58 sites, as measured carriers and muons imply. A hydroxyl beside two trapped electrons, which was searched after that check, is stabler than the cell's lowest H⁺ at the edge in one of them in DD-PBE0 and HISS, and in none in r²SCAN or HSE06. With no bar set, H⁻'s filled level there (at the 50 or so sites where it stood out from the valence band) was on average 27% shallower in HSE06 than a measured state that grows with H but may be OH's, and 3 to 6% deeper in HISS and DD-PBE0. Five of hydrogen's harmonic wavenumbers in crystalline ZnO and In₂O₃ were 5.3% from measured ones in r²SCAN (root mean square, with the stretches' anharmonicity taken out), which just misses our bar of 5%. HSE06's gap of amorphous InGaZnO₄ is 21% under measured ones, and DD-PBE0's and HISS's are 8 to 9% over.", "cell": {"atoms": "In36 Ga24 Zn12 O102", "side_Å": 13.09, "film's_density_g/cm³": 6.15}, "site": "cell 6, site 108, an O that was chosen at random, apart from its cell's others", "cell's_gap_eV": {"r²SCAN": 1.32, "HSE06": 2.42, "DD-PBE0": 3.28, "HISS": 3.38, "HSE06, relaxed": 2.48}, "calculated_static_permittivity_in_the_correction": 14.0, "charges": [{"charge": "+1", "starting_structures": "59, of which 15 went to another place or bonding", "hydrogen_is": "a hydroxyl", "hydrogen": [{"nearest_O_Å": 0.999, "next_O_Å": 1.68, "between_those_O_Å": 2.63, "nearest_O's_metals": "Zn at 2.08 Å (4 O), In at 2.15 Å (6 O), In at 2.32 Å (6 O)", "Bader_charge_e": 0.62}], "from_the_chosen_site_Å": 3.42, "film's_change": {"furthest_move": "O by 0.83 Å", "move_over_0.5_Å": "2 O and 1 In", "bonds_broken": "1 In–O and 1 Zn–O", "bonds_made": "1 In–O"}, "atoms_within_3.5_Å_xyz": "H 0.00 0.00 0.00; O -0.13 -0.53 0.84; O -0.38 1.09 -1.22; In -1.10 0.96 2.05; Zn -0.97 -2.34 0.25; O -0.58 -2.10 -1.65; Zn 2.54 -0.83 -0.80; In -0.79 -0.26 -2.73; O 2.66 -0.02 1.16; In 1.46 -1.74 2.00; Ga 2.22 1.82 1.36; O 0.72 2.04 2.39; Ga -1.09 2.80 -1.20; O 2.04 -2.53 -0.05; O 1.91 2.85 -0.16; O -1.41 3.11 0.61", "H's_wavenumbers_cm⁻¹": [3074, 1122, 913], "formation_energy_eV": {"r²SCAN": -1.06, "HSE06": -0.94, "DD-PBE0": -0.59, "HISS": -0.66, "HSE06, relaxed": -0.87}, "of_which_the_images'_correction_in_r²SCAN_eV": 0.1, "a_lower_form_one_hop_away": {"hop": "the proton moves to another O", "barrier_in_r²SCAN_eV": 0.56, "formation_energy_eV": {"r²SCAN": -1.3, "HSE06": -1.27, "DD-PBE0": -0.92, "HISS": -1.06, "HSE06, relaxed": -1.17}}}, {"charge": "0", "searched_without": "any start from the hydroxyl beside trapped electrons, which with one electron may be a form too, and the lowest", "starting_structures": "2, of which 2 gave electrons to the conduction band", "no_form": "r²SCAN found none here, and the hybrids weren't tried."}, {"charge": "−1", "searched_as": "H⁻ on metal", "starting_structures": "45, of which 2 went to another place or bonding and 13 gave electrons to the conduction band", "hydrogen_is": "H on metal", "hydrogen": [{"nearest_O_Å": 2.518, "its_metals": "Zn at 1.77 Å (4 O), In at 1.85 Å (5 O)", "Bader_charge_e": -0.43}], "from_the_chosen_site_Å": 3.17, "film's_change": {"furthest_move": "O by 0.86 Å", "move_over_0.5_Å": "3 O and 1 In", "bonds_broken": "1 In–O, 1 Ga–O and 1 Zn–O", "bonds_made": "2 In–O and 1 Ga–O"}, "atoms_within_3.5_Å_xyz": "H 0.00 0.00 0.00; Zn 1.47 -0.84 0.51; In -1.36 -0.43 -1.17; O -0.67 -0.82 2.29; O 2.44 0.58 -0.41; O 0.29 0.86 -2.42; In 1.24 2.18 -1.01; O -2.57 0.91 0.05; O -1.35 -2.42 -0.32; O 1.55 -2.03 -1.43; O 1.26 2.68 1.12; O 2.05 -0.16 2.47; O 1.37 -2.70 1.19; Zn 1.51 -0.64 -2.84; Zn -1.57 -2.43 1.63; Ga -2.05 2.76 0.03; Ga 1.56 1.65 2.65; O -0.58 3.31 -0.94", "H's_wavenumbers_cm⁻¹": [1509, 825, 780], "highest_filled_Kohn–Sham_level_with_over_8%_on_H,_where_near_or_over_the_valence_edge_eV": {"r²SCAN": -1.0, "HSE06": -1.92, "DD-PBE0": -2.75, "HISS": -2.72, "HSE06, relaxed": -2.01}, "formation_energy_eV": {"r²SCAN": 1.05, "HSE06": 0.85, "DD-PBE0": 0.47, "HISS": 0.44, "HSE06, relaxed": 0.82}, "of_which_the_images'_correction_in_r²SCAN_eV": 0.11, "to_add_for_a_free_energy_eV": {"for its H, against 0.05 bar of H₂": {"100 °C": 0.31}}}, {"charge": "−1", "searched_as": "a hydroxyl beside two trapped electrons", "starting_structures": "95, of which 58 gave electrons to the conduction band, 5 trapped their charge elsewhere in the film and 5 went to another place or bonding. The structure given was relaxed from a minimum of another search in this cell", "hydrogen_is": "a hydroxyl", "hydrogen": [{"nearest_O_Å": 1.009, "next_O_Å": 1.62, "between_those_O_Å": 2.63, "nearest_O's_metals": "Ga at 2.04 Å (3 O), In at 2.13 Å (5 O), In at 2.50 Å (6 O)", "Bader_charge_e": 0.62}], "trapped_electrons": {"of_the_highest_filled_level": "Ga with 3 O has 19% (and gains 0.67 e), Ga with 3 O has 16% (and gains 0.55 e)", "closest_of_those_metals": "Ga–Ga at 2.50 Å, against 3.09 in the perfect film"}, "from_the_chosen_site_Å": 3.07, "film's_change": {"furthest_move": "O by 2.02 Å", "move_over_0.5_Å": "3 O, 4 In and 1 Ga", "bonds_broken": "2 In–O, 1 Ga–O and 1 Zn–O", "bonds_made": "6 In–O and 1 Ga–O"}, "atoms_within_3.5_Å_xyz": "H 0.00 0.00 0.00; O -0.15 0.57 -0.82; O 0.11 -1.06 1.23; In -0.75 -0.83 -2.31; In -0.91 0.30 2.46; Ga -1.30 2.25 -0.93; Zn 2.55 -1.34 -0.38; O -0.47 -2.64 -1.24; Zn -0.82 -2.75 0.70; O -1.31 2.65 0.91; In 1.80 1.76 -1.83; O 2.07 2.33 0.27; Ga 2.37 1.27 1.77; O 0.84 1.52 2.78; O 2.85 -0.57 1.56; O -2.82 -0.68 -1.70; O 3.08 0.18 -1.34; O 0.96 0.33 -3.33", "H's_wavenumbers_cm⁻¹": [2826, 1146, 994], "trapped_electrons'_Kohn–Sham_level_eV": {"r²SCAN": -1.04, "HSE06": -1.76, "DD-PBE0": -2.57, "HISS": -2.44, "HSE06, relaxed": -1.81}, "formation_energy_eV": {"r²SCAN": 0.86, "HSE06": 0.83, "DD-PBE0": 0.49, "HISS": 0.78, "HSE06, relaxed": 0.76}, "of_which_the_images'_correction_in_r²SCAN_eV": 0.08, "relaxed_at_+1,_in_r²SCAN_at_the_lower_cutoff": {"over_the_form_given_at_+1_eV": 1.12, "film's_furthest_atom_from_its_first_place_Å": 1.17}}], "level_(+1/−1)_from_the_conduction_edge_eV": {"r²SCAN": 0.96, "HSE06": 0.88, "DD-PBE0": 0.53, "HISS": 0.55, "HSE06, relaxed": 0.82}, "that_level_with_each_form_at_−1_eV": {"searched as H⁻ on metal": {"r²SCAN": 1.05, "HSE06": 0.9, "DD-PBE0": 0.53, "HISS": 0.55, "HSE06, relaxed": 0.84}, "searched as a hydroxyl beside two trapped electrons": {"r²SCAN": 0.96, "HSE06": 0.88, "DD-PBE0": 0.54, "HISS": 0.72, "HSE06, relaxed": 0.82}}, "that_level_with_the_lower_forms_one_hop_away_eV": {"r²SCAN": 1.08, "HSE06": 1.05, "DD-PBE0": 0.7, "HISS": 0.75, "HSE06, relaxed": 0.97}, "stable_charge_at_the_conduction_edge,_before_any_hop": {"r²SCAN": "+1", "HSE06": "+1", "DD-PBE0": "+1", "HISS": "+1", "HSE06, relaxed": "+1"}, "those_methods_agree_on_it": true, "notes": ["In the second form at −1, the film doesn't go back once the defect is undone, but in r²SCAN stays 1.19 eV over where it began."], "note_on_the_runs": "A run of rough relaxations has up to four, with the time of all and the steps of the longest.", "run_times": ["rough r²SCAN relaxations of a search, in our DFT code, 30 runs (174 to 175 atoms): 59 to 536 s each on 8 vCPUs (AMD EPYC).", "relaxations with a learned potential, and not DFT, 2 runs (175 atoms): 7 to 10 s each on one shared H100.", "r²SCAN relaxation and single point, in our DFT code, 6 runs (174 to 175 atoms): 208 to 330 s each on 8 vCPUs (AMD EPYC, Intel Xeon).", "single points in HSE06, DD-PBE0, HISS, with the search for lower states, in our DFT code, 3 runs (175 atoms): 42 to 47 s each on one H100.", "HSE06 relaxation and single point, in our DFT code, 2 runs (175 atoms): 475 to 476 s each on 16 vCPUs (AMD EPYC, Intel Xeon).", "r²SCAN force constants by finite differences, in our DFT code, 3 runs (175 atoms): 250 to 679 s each on 8 vCPUs (AMD EPYC, Intel Xeon).", "rough r²SCAN relaxations of a search, in our DFT code, 29 runs (174 to 175 atoms): 172 to 3,635 s each on 4 vCPUs (AMD EPYC, Intel Xeon).", "the molecule H₂ in each method, in our DFT code (2 atoms): 179 s on 8 vCPUs (AMD EPYC).", "HSE06 relaxation and single point, in our DFT code (175 atoms): 32 s on one H100.", "single points in HSE06, DD-PBE0, HISS, with the search for lower states, in our DFT code (174 atoms): 38 s on one H200.", "HSE06 relaxation and single point, in our DFT code (174 atoms): 22 s on one H200.", "single points in r²SCAN, HSE06, DD-PBE0, HISS, with the search for lower states, in our DFT code (174 atoms): 124 s on one H200.", "single points in HSE06, with the search for lower states, in our DFT code (174 atoms): 36 s on one H200."]}